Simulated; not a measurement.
{"formula": "LaYGa2Al2", "space_group": "P-3m1", "property": "Bader charges", "method": {"name": "r²SCAN, with Bader's analysis of the density", "program": "our DFT code", "known_error": "In our tests on over 100 crystals, our DFT code's and VASP's mean charges of an element differed by 0.01 e in the median, and by about 0.3 e at most, in perchlorates, where our DFT code's match a calculation with all the electrons."}, "notes": ["A Bader charge is not an oxidation state: in a salt it's usually smaller, and in an alloy it also counts how the atoms share the space.", "Our own script averages the atoms' charges, and gives any maximum of the density on a bond between two like atoms of a non-metal or metalloid to those atoms.", "Electrons between the atoms, as in an electride, count as an atom's unless the density has a maximum there."], "values": {"mean_charges_e": {"La": 1.4, "Y": 1.62, "Ga": -2.18, "Al": 0.67}, "mean_basin_volumes_Å3": {"La": 24.6, "Y": 17.4, "Ga": 31.8, "Al": 16.4}}, "structure": {"cell": {"a": 4.298, "c": 8.64}, "sites": [["La", "1a", 0, 0, 0], ["Y", "1b", 0, 0, 0.5], ["Ga", "2d", "1/3", "2/3", 0.2651], ["Al", "2d", "1/3", "2/3", 0.7388]], "relaxed_in": "r²SCAN", "starting_structure": "a calculated one from the Alexandria database"}, "ground_state": {"method": "r²SCAN", "program": "our DFT code", "energy_above_hull_meV_per_atom": 30, "magnetic_order": "none"}, "run_times": {"this_property": ["Our DFT code, r²SCAN single point with Bader charges (6 atoms, 882 k-points): 15 s on 4 vCPUs (AMD EPYC)."]}}